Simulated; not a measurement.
{"series": "surface segregation, as the dopant changes (its sublattice: cation sites; crystal: GaAs; face: (110); cover: none; strain: strained by +3.0% in its plane)", "what_changes": "the dopant", "about": "These values are gathered from the members' own records, and the series may have further members that aren't given here. A pair of members is compared in the methods that have both. The methods disagree on it if two put it in opposite orders, each by more than any stated margin, and it's otherwise too close to tell if one is within that margin. Signs are counted likewise. A percentage is null where the mean size is within the margin. Agreement between methods doesn't show that they're right.", "quantities": [{"quantity": "the segregation energy from a deep layer to the lowest site in the outermost layer of the atoms that it replaces, with any cover left in place, in eV", "methods_and_checks": ["Plane-wave PAW DFT on slabs in the DFT code, with no zero-point terms. The structures were relaxed with r²SCAN+rVV10, and any other method is a single point on those. This sort of step missed our check against measurements. Against 6 measured segregation enthalpies on Si(001) and Ge(001), r²SCAN+rVV10 was off by 0.29 eV on average (53% of their mean size), and too low in 4. On the same structures the error was 0.30 eV (53%) in HSE06-D3(BJ), 0.26 eV (47%) in rev-vdW-DF2, 0.28 eV (51%) in RPBE. Of 9 differences over 0.3 eV between those cases, r²SCAN+rVV10 had the right sign in 8, and was off by 0.39 eV (72%) on average. The references are all one laboratory's, from growth that may not have reached equilibrium, and no compound was checked. RPBE has no dispersion term, so can put a state that dispersion binds, as it does a large adsorbed molecule, far too high. The methods' agreement is therefore also counted without it. "], "members": [{"member": "Al", "r²SCAN+rVV10": 0.21, "HSE06-D3(BJ)": 0.23, "rev-vdW-DF2": 0.23, "RPBE": 0.25, "ωB97M-V": 0.23}, {"member": "In", "r²SCAN+rVV10": -0.14, "HSE06-D3(BJ)": -0.12, "rev-vdW-DF2": -0.16, "RPBE": -0.18, "ωB97M-V": -0.08}, {"member": "Si", "note": "Its own record lists a doubt. On a finer k-mesh, r²SCAN+rVV10 gives -0.53 eV. The program warned of one of its states in HSE06-D3(BJ).", "r²SCAN+rVV10": -0.75, "HSE06-D3(BJ)": -0.84, "rev-vdW-DF2": -0.5, "RPBE": -0.6}, {"member": "Zn", "note": "The program warned of one of its states in HSE06-D3(BJ).", "r²SCAN+rVV10": -0.23, "HSE06-D3(BJ)": -0.41, "rev-vdW-DF2": -0.07, "RPBE": -0.13}], "agreement": {"margin": 0.03, "all methods but RPBE": {"on_each_member's_sign": {"agree": 4, "disagree": 0}, "on_each_pair's_order": {"agree": 5, "disagree": 1}}, "all methods": {"on_each_member's_sign": {"agree": 4, "disagree": 0}, "on_each_pair's_order": {"agree": 5, "disagree": 1}}, "HSE06-D3(BJ) against r²SCAN+rVV10": {"on_each_member's_sign": {"agree": 4, "disagree": 0}, "on_each_pair's_order": {"agree": 6, "disagree": 0}, "mean_difference": -0.0575, "mean_absolute_difference_as_percent_of_the_mean_size": 23.3, "mean_absolute_difference_in_changes_between_members_as_percent_of_their_mean_size": 23.9}, "rev-vdW-DF2 against r²SCAN+rVV10": {"on_each_member's_sign": {"agree": 4, "disagree": 0}, "on_each_pair's_order": {"agree": 5, "disagree": 1}, "mean_difference": 0.103, "mean_absolute_difference_as_percent_of_the_mean_size": 33.8, "mean_absolute_difference_in_changes_between_members_as_percent_of_their_mean_size": 32.0}, "ωB97M-V against r²SCAN+rVV10": {"on_each_member's_sign": {"agree": 2, "disagree": 0}, "on_each_pair's_order": {"agree": 1, "disagree": 0}, "mean_difference": 0.04, "mean_absolute_difference_as_percent_of_the_mean_size": 22.9, "mean_absolute_difference_in_changes_between_members_as_percent_of_their_mean_size": 11.4}, "RPBE against r²SCAN+rVV10": {"on_each_member's_sign": {"agree": 4, "disagree": 0}, "on_each_pair's_order": {"agree": 5, "disagree": 1}, "mean_difference": 0.0625, "mean_absolute_difference_as_percent_of_the_mean_size": 24.8, "mean_absolute_difference_in_changes_between_members_as_percent_of_their_mean_size": 21.2}}}, {"quantity": "the segregation energy from a deep layer to the lowest site in the second outermost layer of the atoms that it replaces, with any cover left in place, in eV", "methods_and_checks": ["Plane-wave PAW DFT on slabs in the DFT code, with no zero-point terms. The structures were relaxed with r²SCAN+rVV10, and any other method is a single point on those. This sort of step missed our check against measurements. Against 6 measured segregation enthalpies on Si(001) and Ge(001), r²SCAN+rVV10 was off by 0.29 eV on average (53% of their mean size), and too low in 4. On the same structures the error was 0.30 eV (53%) in HSE06-D3(BJ), 0.26 eV (47%) in rev-vdW-DF2, 0.28 eV (51%) in RPBE. Of 9 differences over 0.3 eV between those cases, r²SCAN+rVV10 had the right sign in 8, and was off by 0.39 eV (72%) on average. The references are all one laboratory's, from growth that may not have reached equilibrium, and no compound was checked. RPBE has no dispersion term, so can put a state that dispersion binds, as it does a large adsorbed molecule, far too high. The methods' agreement is therefore also counted without it. "], "members": [{"member": "Al", "r²SCAN+rVV10": -0.03, "HSE06-D3(BJ)": -0.04, "rev-vdW-DF2": -0.01, "RPBE": -0.03, "ωB97M-V": -0.03}, {"member": "In", "r²SCAN+rVV10": -0.05, "HSE06-D3(BJ)": -0.03, "rev-vdW-DF2": -0.08, "RPBE": -0.1, "ωB97M-V": -0.04}, {"member": "Si", "note": "Its own record lists a doubt. On a finer k-mesh, r²SCAN+rVV10 gives -0.26 eV. The program warned of one of its states in HSE06-D3(BJ).", "r²SCAN+rVV10": -0.42, "HSE06-D3(BJ)": -0.48, "rev-vdW-DF2": -0.32, "RPBE": -0.37}, {"member": "Zn", "note": "The program warned of one of its states in HSE06-D3(BJ).", "r²SCAN+rVV10": 0.0, "HSE06-D3(BJ)": -0.02, "rev-vdW-DF2": 0.02, "RPBE": 0.01}], "agreement": {"margin": 0.03, "all methods but RPBE": {"on_each_member's_sign": {"agree": 1, "disagree": 0, "too_close_to_tell": 3}, "on_each_pair's_order": {"agree": 3, "disagree": 0, "too_close_to_tell": 3}}, "all methods": {"on_each_member's_sign": {"agree": 1, "disagree": 0, "too_close_to_tell": 3}, "on_each_pair's_order": {"agree": 3, "disagree": 0, "too_close_to_tell": 3}}, "HSE06-D3(BJ) against r²SCAN+rVV10": {"on_each_member's_sign": {"agree": 1, "disagree": 0, "too_close_to_tell": 3}, "on_each_pair's_order": {"agree": 3, "disagree": 0, "too_close_to_tell": 3}, "mean_difference": -0.0175, "mean_absolute_difference_as_percent_of_the_mean_size": 22.0, "mean_absolute_difference_in_changes_between_members_as_percent_of_their_mean_size": 19.5}, "rev-vdW-DF2 against r²SCAN+rVV10": {"on_each_member's_sign": {"agree": 2, "disagree": 0, "too_close_to_tell": 2}, "on_each_pair's_order": {"agree": 4, "disagree": 0, "too_close_to_tell": 2}, "mean_difference": 0.0275, "mean_absolute_difference_as_percent_of_the_mean_size": 34.0, "mean_absolute_difference_in_changes_between_members_as_percent_of_their_mean_size": 30.5}, "ωB97M-V against r²SCAN+rVV10": {"on_each_member's_sign": {"agree": 1, "disagree": 0, "too_close_to_tell": 1}, "on_each_pair's_order": {"agree": 0, "disagree": 0, "too_close_to_tell": 1}, "mean_difference": 0.005, "mean_absolute_difference_as_percent_of_the_mean_size": 12.5, "mean_absolute_difference_in_changes_between_members_as_percent_of_their_mean_size": null}, "RPBE against r²SCAN+rVV10": {"on_each_member's_sign": {"agree": 2, "disagree": 0, "too_close_to_tell": 2}, "on_each_pair's_order": {"agree": 4, "disagree": 0, "too_close_to_tell": 2}, "mean_difference": 0.0025, "mean_absolute_difference_as_percent_of_the_mean_size": 22.0, "mean_absolute_difference_in_changes_between_members_as_percent_of_their_mean_size": 24.2}}}]}